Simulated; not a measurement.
{"title": "BH₃(g) → BH₂* + H*, at the two atoms of one dimer (bare Si and bare Si) on Si(001)-2×1, with one Sn atom just under the site", "sort": "dissociative adsorption", "process": "epitaxy on Si from the vapour, or its doping, pretreatment or contamination", "equation": "BH₃(g) → BH₂* + H*", "surface": "Si(001)-2×1, with one Sn atom just under the site: rows of dimers, eight to a cell. It is clean. The site is the two atoms of one dimer (Si and Si), which are bare. In the equation, * marks a group on the surface.", "molecules": ["borane"], "series": [{"series": "dissociative adsorption, as a guest atom changes (reaction: BH₃(g) → BH₂* + H*; crystal: Si; face: (001)-2×1; cover of the other sites: none; at the two atoms of one dimer (bare Si and bare Si))", "what_changes": "a guest atom", "here": "with one Sn atom just under the site"}, {"series": "dissociative adsorption, as the reaction changes (crystal: Si; face: (001)-2×1; cover of the other sites: none; a guest atom: with one Sn atom just under the site; at the two atoms of one dimer (bare Si and bare Si))", "what_changes": "the reaction", "here": "BH₃(g) → BH₂* + H*"}], "method": {"slab": "The slab has 7 atomic layers, and was built at the bulk's r²SCAN+rVV10 lattice constants. Its lowest two layers are held, as is the underside's ending of H. The top's reconstruction and cover were chosen, and weren't tested against others. For this record DFT relaxed all but the 64 held atoms of the slab's 144 (SnSi₁₁₁H₃₂), in a periodic cell of 15.37 by 15.37 Å at 90° (2.36 nm²) that is 25 Å high.", "dft": "Plane-wave PAW DFT in our DFT code, with a cutoff of 510 eV (around which the plane waves fade out), the single k-point (0.25, 0.25), Gaussian smearing of 0.02 eV and a dipole correction. Each gas is one molecule in a box, at the same cutoff. Structures were converged on r²SCAN+rVV10's own forces, to 0.03 eV/Å unless a doubt says otherwise, by our optimiser, in which a learned potential only chooses the next point. Each energy is then a single point with a search for lower electronic states, magnetic ones included. The values in HSE06-D3(BJ), rev-vdW-DF2 and RPBE are such single points on r²SCAN+rVV10's structures, and not those methods' own minima or saddles. RPBE has no dispersion term, so can put a state that dispersion binds, as it does a large adsorbed molecule, far too high.", "search": "Paths were searched with the potential PET-MAD (PET-MAD-S 1.6, learned from r²SCAN without spin), with D3(BJ) added. From 2 choices of reacting atoms it relaxed 212 poses with the bonds half made, tried to climb from 22 of them to saddles, and drove the bonds from 20 other starts, and found 20 paths, repeats included. Some of those tries were on this slab with its other bare atoms of group IV capped by H, since the potential can let them catch the fragments. A saddle from there was only a first guess on the bare slab. 3 of the lowest paths were then tried in DFT. The record gives one that runs downhill from the gas if there is one, and otherwise the lowest, preferring those without side reactions. Each saddle has a negative curvature in DFT, and was followed down on both sides. A lower path, or another reaction altogether, may exist. Any barrier between the gas and the path's start wasn't searched for in DFT.", "zero_point_terms": "They are harmonic, from the vibrations of 10 atoms at and around the reacting bonds, with all the others held. Each is for r²SCAN+rVV10's own states, and needn't suit a method whose value is between others.", "warnings": "The optimiser's points go through the program's interface for dynamics, which can warn of a trajectory's energy whenever the search jumps to an unrelated structure. A real change of electronic state at a given structure shows against its single point, and is then listed as a doubt."}, "known_errors": ["This sort of step missed our check against measurements. Against 3 measured activation energies of hydrides' and HCl's sticking on Si(001) and Ge(001), with zero-point terms added and the lowest of our mechanisms for each, r²SCAN+rVV10 was off by 0.33 eV on average (98% of their mean size), and too low in each. On the same structures the error was 0.26 eV (77%) in HSE06-D3(BJ), 0.21 eV (62%) in rev-vdW-DF2, 0.19 eV (57%) in RPBE. An apparent activation energy of sticking is only a rough measure of the saddle's energy from the gas.", "In 94 random steps of this kind, a second search with two to four times the tries found a path more than 0.1 eV lower, or one with no barrier, in 6, where barriers averaged 1.0 eV. Six slower ones hadn't ended, and neither search can find a mechanism that wasn't among its routes.", "On our structures, mostly of non-metals, VASP's single points repeated 133 of r²SCAN+rVV10's barriers to 0.008 eV on average (1% of their mean size), and 159 reaction energies to 0.012 eV (1%). A finer k-mesh moved such values by under 0.01 eV on average (under 1%), and by 0.17 eV at most.", "Energies are electronic ones, extrapolated to no smearing, with no zero-point, thermal or entropy terms and no spin–orbit coupling. They hold for this slab and coverage, and the slab's size wasn't varied for this case."], "doubts": ["Some of these results are doubtful; see the notes after them."], "reacting_bonds": {"site_and_mechanism": "BH₂ goes to a surface Si atom and H to the other", "bonds_to_form": ["B145–Si12", "H146–Si11"], "bonds_to_break": ["B145–H146"]}, "outcome": "One saddle was found on the path.", "values": [{"quantity": "barrier", "definition": "The energy of the saddle less that of the path's start.", "eV": {"r²SCAN+rVV10": 0.07, "HSE06-D3(BJ)": 0.08, "rev-vdW-DF2": 0.07, "RPBE": 0.08}, "agreement": "The slab's 3 methods with dispersion span 0.01 eV.", "zero_point_term_to_add_eV": {"r²SCAN+rVV10": -0.05}}, {"quantity": "saddle's energy from the gas", "definition": "The energy of the saddle less that of the reactants apart. It's negative where the saddle lies below the gas's level.", "eV": {"r²SCAN+rVV10": -2.09, "HSE06-D3(BJ)": -2.03, "rev-vdW-DF2": -1.84, "RPBE": -1.54}, "agreement": "The slab's 3 methods with dispersion agree on the sign, and span 0.25 eV, or 12% of r²SCAN+rVV10's value. RPBE, without dispersion, has the same sign as r²SCAN+rVV10.", "zero_point_term_to_add_eV": {"r²SCAN+rVV10": 0.06}}, {"quantity": "reverse barrier", "definition": "The energy of the saddle less that of the path's end.", "eV": {"r²SCAN+rVV10": 0.04, "HSE06-D3(BJ)": 0.02, "rev-vdW-DF2": 0.04, "RPBE": 0.05}, "agreement": "The slab's 3 methods with dispersion span 0.02 eV.", "zero_point_term_to_add_eV": {"r²SCAN+rVV10": -0.01}}, {"quantity": "adsorption energy", "definition": "The energy of the path's start less that of the reactants apart. It's negative where the gas binds. In that state Si12–B145 formed already, though none of the step's bonds has parted. Only places near the reacting sites were searched.", "eV": {"r²SCAN+rVV10": -2.17, "HSE06-D3(BJ)": -2.1, "rev-vdW-DF2": -1.91, "RPBE": -1.62}, "agreement": "The slab's 3 methods with dispersion agree on the sign, and span 0.26 eV, or 12% of r²SCAN+rVV10's value. RPBE, without dispersion, has the same sign as r²SCAN+rVV10.", "zero_point_term_to_add_eV": {"r²SCAN+rVV10": 0.1}}, {"quantity": "reaction energy", "definition": "The energy of the path's end less that of the reactants apart. It's negative where the step releases energy. The product is the minimum in which this path ends, and may not be the lowest.", "eV": {"r²SCAN+rVV10": -2.13, "HSE06-D3(BJ)": -2.05, "rev-vdW-DF2": -1.88, "RPBE": -1.59}, "agreement": "The slab's 3 methods with dispersion agree on the sign, and span 0.25 eV, or 12% of r²SCAN+rVV10's value. RPBE, without dispersion, has the same sign as r²SCAN+rVV10.", "zero_point_term_to_add_eV": {"r²SCAN+rVV10": 0.07}}, {"quantity": "reaction energy to the lowest product found", "definition": "The same equation's energy, to the lowest product of a separate search over sites and conformers, which a learned potential proposed and DFT relaxed. No path to that product was calculated. This case's series take this value. Its route or site, before it relaxed: BH₂ goes to a surface Si atom and H to the other. In it Si11 is bonded to H146, Si27, Si12 and Sn23; Si12 is bonded to B145, Si11, Si24 and Si28; B145 is bonded to H147, H148, Si12, Si28 and Si16; H146 is bonded to Si11.", "eV": {"r²SCAN+rVV10": -2.44, "HSE06-D3(BJ)": -2.32, "rev-vdW-DF2": -2.18, "RPBE": -1.79}, "agreement": "The slab's 3 methods with dispersion agree on the sign, and span 0.26 eV, or 11% of r²SCAN+rVV10's value. RPBE, without dispersion, has the same sign as r²SCAN+rVV10."}], "rate_constants": {"about": "log₁₀ of rates in s⁻¹ over one saddle at one site, by harmonic transition-state theory. Each takes its method's energies, and r²SCAN+rVV10's quantum vibrations of the atoms that the zero-point terms cover, with those under 50 cm⁻¹ raised to that. The spread is that of the methods with dispersion. It isn't the whole error, since tunnelling, other paths, anharmonic motion and the other atoms' entropy are left out. None is given where a barrier is too low for the theory, or from a molecule that the method binds by under 3kT. They haven't been checked against measurements, and aren't rates of growth or etching.", "tables": [{"of": "Backwards from the path's end over the saddle.", "rates": [{"celsius": 400, "log10_per_second": {"r²SCAN+rVV10": null, "HSE06-D3(BJ)": null, "rev-vdW-DF2": 12.2, "RPBE": 12.2}}, {"celsius": 600, "log10_per_second": {"r²SCAN+rVV10": null, "HSE06-D3(BJ)": null, "rev-vdW-DF2": 12.3, "RPBE": 12.2}}, {"celsius": 800, "log10_per_second": {"r²SCAN+rVV10": null, "HSE06-D3(BJ)": null, "rev-vdW-DF2": 12.3, "RPBE": 12.3}}, {"celsius": 1000, "log10_per_second": {"r²SCAN+rVV10": null, "HSE06-D3(BJ)": null, "rev-vdW-DF2": 12.3, "RPBE": 12.3}}]}]}, "notes": ["HSE06-D3(BJ)'s values are less sure, since the program warned of the surface before the step, the path's start, the saddle and the path's end (dispersion reference change)."], "states": {"about": "All of these are r²SCAN+rVV10's, unless a key names another method. An atom's number is its place in the cell, and a bonded neighbour is any atom within about 1.3 times the sum of the covalent radii, which at a saddle can be a mere contact. Energies count from the surface before the step, with any arriving gas far away. An imaginary wavenumber is from DFT's curvature along a direction that the optimiser's model gave, so its size is a lower limit. Stiff vibrations are the harmonic ones above 1300 cm⁻¹, of the atoms around the reacting bonds alone. Bader's charges are left out where their basins were doubtful, and on a slab with covalent bonds between like atoms, where their signs can mislead. Löwdin's are on another scale, and are too positive by the electrons that their orbitals miss, as their mean shows. A slab's gap and edges are those of the whole thin slab at its k-points, surface states and underside included, so they aren't the material's own. Those points omit Γ, so they can overstate even the slab's gap, and serve only to compare states. Where a molecule has no bound empty level, its LUMO is a state of its box. The dipole is the whole cell's, and is positive where its positive end is on top.", "in_order": [{"state": "the surface before the step", "is": "a minimum", "bonded_neighbours_Å": {"Si11": "Si27 2.33, Si12 2.33, Sn23 2.53", "Si12": "Si11 2.33, Si28 2.38, Si24 2.39"}, "loewdin_charges_e": {"Si11": 0.18, "Si12": -0.12, "mean of all atoms": 0.04}, "gap_eV": {"r²SCAN+rVV10": 0.62, "HSE06-D3(BJ)": 1.0}, "band_edges_from_the_vacuum_eV": {"r²SCAN+rVV10": {"highest_filled": -5.36, "lowest_empty": -4.73}, "HSE06-D3(BJ)": {"highest_filled": -5.52, "lowest_empty": -4.52}}, "dipole_e_Å": -0.32}, {"state": "the arriving gas", "is": "a molecule of BH₃", "lengths_Å": {"B145–H146": 1.19}, "stiff_vibrations_per_cm": [2560, 2691, 2692], "bonded_neighbours_Å": {"B145": "H147 1.19, H148 1.19, H146 1.19", "H146": "B145 1.19"}, "loewdin_charges_e": {"B145": 0.02, "H146": 0.06, "mean of all atoms": 0.05}, "homo_lumo_gap_eV": {"r²SCAN+rVV10": 6.27, "HSE06-D3(BJ)": 7.17}}, {"state": "the path's start", "is": "a minimum", "energy_eV": -2.17, "lengths_Å": {"B145–Si12": 2.03, "H146–Si11": 1.61, "B145–H146": 1.42}, "stiff_vibrations_per_cm": [1322, 1711, 2532, 2626], "bonded_neighbours_Å": {"Si11": "H146 1.61, B145 2.28, Si27 2.34, Si12 2.35, Sn23 2.55", "Si12": "B145 2.03, Si28 2.34, Si24 2.35, Si11 2.35", "B145": "H148 1.20, H147 1.20, H146 1.42, Si12 2.03, Si11 2.28", "H146": "B145 1.42, Si11 1.61"}, "loewdin_charges_e": {"Si11": 0.26, "Si12": 0.15, "B145": -0.47, "H146": 0.1, "mean of all atoms": 0.04}, "gap_eV": {"r²SCAN+rVV10": 0.65, "HSE06-D3(BJ)": 1.03}, "dipole_e_Å": -0.37, "other_bonds_since_the_reactants": "Si11–B145 formed"}, {"state": "the saddle", "is": "a saddle", "energy_eV": -2.09, "lengths_Å": {"B145–Si12": 1.97, "H146–Si11": 1.52, "B145–H146": 1.92}, "angles_deg": {"H146–B145–Si12": 103, "B145–H146–Si11": 91}, "imaginary_wavenumber_per_cm": 278, "stiff_vibrations_per_cm": [2019, 2558, 2659], "bonded_neighbours_Å": {"Si11": "H146 1.52, Si27 2.34, Si12 2.41, B145 2.47, Sn23 2.56", "Si12": "B145 1.97, Si28 2.34, Si24 2.35, Si11 2.41", "B145": "H147 1.19, H148 1.19, Si12 1.97, Si11 2.47", "H146": "Si11 1.52"}, "loewdin_charges_e": {"Si11": 0.17, "Si12": 0.19, "B145": -0.34, "H146": 0.03, "mean of all atoms": 0.04}, "gap_eV": {"r²SCAN+rVV10": 0.66, "HSE06-D3(BJ)": 1.04}, "dipole_e_Å": -0.35}, {"state": "the path's end", "is": "a minimum", "energy_eV": -2.13, "lengths_Å": {"B145–Si12": 1.94, "H146–Si11": 1.5, "B145–H146": 2.54}, "stiff_vibrations_per_cm": [2135, 2570, 2664], "bonded_neighbours_Å": {"Si11": "H146 1.50, Si27 2.35, Si12 2.45, Sn23 2.57", "Si12": "B145 1.94, Si28 2.34, Si24 2.36, Si11 2.45", "B145": "H147 1.19, H148 1.19, Si12 1.94", "H146": "Si11 1.50"}, "loewdin_charges_e": {"Si11": 0.15, "Si12": 0.21, "B145": -0.27, "H146": -0.02, "mean of all atoms": 0.04}, "gap_eV": {"r²SCAN+rVV10": 0.66, "HSE06-D3(BJ)": 1.04}, "dipole_e_Å": -0.33}]}, "structures": {"about": "Positions in Å of the reacting groups and the atoms that hold them, with the vacuum along +z. The slab is periodic in its plane, so two bonded atoms may be printed a cell apart. The minima and saddles are r²SCAN+rVV10's.", "the path's start": "Si11 8.56 7.82 14.91; Si12 10.90 7.72 15.03; Sn23 7.72 5.59 14.00; Si24 11.42 5.79 13.81; Si27 7.84 9.76 13.82; Si28 11.44 9.60 13.76; B145 9.86 7.86 16.77; H146 8.47 7.95 16.51; H147 9.98 8.92 17.32; H148 9.82 6.84 17.41", "the saddle": "Si11 8.47 7.84 15.04; Si12 10.88 7.72 15.02; Sn23 7.73 5.62 14.00; Si24 11.42 5.78 13.80; Si27 7.84 9.74 13.82; Si28 11.44 9.61 13.75; B145 10.16 7.84 16.85; H146 8.26 7.96 16.54; H147 10.11 8.92 17.37; H148 9.96 6.84 17.47", "the path's end": "Si11 8.44 7.85 15.13; Si12 10.89 7.72 15.03; Sn23 7.73 5.66 14.00; Si24 11.42 5.78 13.79; Si27 7.84 9.71 13.82; Si28 11.44 9.61 13.75; B145 10.51 7.82 16.93; H146 8.00 7.98 16.55; H147 10.41 8.89 17.45; H148 10.28 6.82 17.54"}, "notes_on_the_results": {"doubts": ["The program warned of the lowest product in HSE06-D3(BJ) (dispersion reference change)."]}, "run_times": ["relaxations with the learned potential PET-MAD and D3(BJ) (144 atoms): 39 s on 8 vCPUs (AMD EPYC).", "r²SCAN+rVV10 relaxation in our DFT code, with the learned potential PET-MAD choosing the steps, 12 runs (144 to 148 atoms): 73 to 195 s each on 16 vCPUs (AMD EPYC, Intel Xeon).", "r²SCAN+rVV10 single point in our DFT code, with a search for lower electronic states, 15 runs (144 to 148 atoms): 142 to 293 s each on 16 vCPUs (AMD EPYC, Intel Xeon).", "search for the step's paths with the learned potential PET-MAD and D3(BJ), 2 runs (148 to 162 atoms): 1,920 to 2,872 s each on 16 vCPUs (Intel Xeon).", "r²SCAN+rVV10 relaxation of a molecule in our DFT code, with the learned potential PET-MAD choosing the steps (4 atoms): 18 s on 8 vCPUs (AMD EPYC).", "r²SCAN+rVV10 single point of a molecule in our DFT code, with a search for lower electronic states (4 atoms): 20 s on 8 vCPUs (AMD EPYC).", "r²SCAN+rVV10 search for saddles and their ends in our DFT code, with the learned potential PET-MAD choosing the steps (148 atoms): 945 s on 16 vCPUs (AMD EPYC).", "search for the lowest product with the learned potential PET-MAD and D3(BJ) (148 atoms): 479 s on 16 vCPUs (AMD EPYC).", "rev-vdW-DF2 single point in our DFT code, with a search for lower electronic states, 2 runs (144 to 148 atoms): 106 to 201 s each on 16 vCPUs (AMD EPYC, AMD EPYC 9755).", "RPBE single point in our DFT code, with a search for lower electronic states, 2 runs (144 to 148 atoms): 82 to 120 s each on 16 vCPUs (Intel Xeon).", "HSE06-D3(BJ) single point in our DFT code, with a search for lower electronic states (148 atoms): 38 s on one H100.", "rev-vdW-DF2 single point of a molecule in our DFT code, with a search for lower electronic states (4 atoms): 9 s on 8 vCPUs (AMD EPYC).", "RPBE single point of a molecule in our DFT code, with a search for lower electronic states (4 atoms): 6 s on 8 vCPUs (AMD EPYC).", "HSE06-D3(BJ) single point of a molecule in our DFT code, with a search for lower electronic states (4 atoms): 12 s on 8 vCPUs (AMD EPYC).", "HSE06-D3(BJ) single point in our DFT code, with a search for lower electronic states (144 atoms): 20 s on one H200.", "rev-vdW-DF2 single points on 3 structures in our DFT code, with a search for lower electronic states (148 atoms): 259 s on 16 vCPUs (AMD EPYC).", "RPBE single points on 3 structures in our DFT code, with a search for lower electronic states (148 atoms): 238 s on 16 vCPUs (AMD EPYC).", "HSE06-D3(BJ) single points on 3 structures in our DFT code, with a search for lower electronic states (148 atoms): 68 s on one H200.", "r²SCAN+rVV10 force constants by finite differences in our DFT code, 4 runs (144 to 148 atoms): 636 to 1,008 s each on 16 vCPUs (AMD EPYC).", "r²SCAN+rVV10 force constants by finite differences in our DFT code (4 atoms): 39 s on 8 vCPUs (AMD EPYC)."]}